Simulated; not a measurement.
{"formula": "NiPdPtAl", "space_group": "Pmmm", "property": "magnetocrystalline anisotropy and orbital moments", "method": {"name": "r²SCAN with spin–orbit coupling, in the projected form, by second variation, summed by tetrahedra", "program": "dft", "known_error": "On 20 ferromagnetic metals in our tests, given their measured structures and orders, it had the measured easy direction for 16 and the anisotropy constant within a factor of two for 10, but another order can reverse its sign. r²SCAN has no unique form for spins that can tilt. On 60 random magnets with small cells, in the DFT code but with smearing, older PAW data and coarser k-meshes, the spin–orbit part in its multicollinear form, which we trust less, differed from the projected form's by a median of 21%, and had the other sign for 6. In the projected form, second variation came within 10% of self-consistent runs for 56 of the 58 of those that had both."}, "notes": ["With so heavy an element, second variation can be a third off a self-consistent result.", "The anisotropy is for 0 K, and includes the dipolar energy. We haven't tested the orbital moments against measurements.", "The remaining notes are on the crystal's structure and ground state.", "r²SCAN can give a metal moments that are too large, or that the real one lacks, and can choose the wrong order."], "values": {"anisotropy_constant_MJ_per_m3": 1.23, "anisotropy_energy_meV_per_magnetic_atom": 0.41, "easy_axis": "c", "hard_axis": "a", "direction_is_clear_of_the_k_point_error": true, "spin_magnetisation_T": 0.17, "orbital_moments_μB": {"spins along c": {"Ni": 0.04, "Pd": 0.008, "Pt": 0.029, "Al": 0.0}, "spins along b": {"Ni": 0.001, "Pd": 0.007, "Pt": 0.042, "Al": 0.002}}}, "structure": {"cell": {"a": 3.544, "b": 3.88, "c": 3.913}, "sites": [["Ni", "1a", 0, 0, 0], ["Pd", "1f", 0.5, 0.5, 0], ["Pt", "1d", 0.5, 0, 0.5], ["Al", "1g", 0, 0.5, 0.5]], "relaxed_in": "r²SCAN", "starting_structure": "a calculated one from the Alexandria database"}, "ground_state": {"method": "r²SCAN", "program": "dft", "energy_above_hull_meV_per_atom": 52, "magnetic_order": "ferromagnetic"}, "notes_on_the_results": {"notes": ["Spin–orbit coupling is added to the collinear state by second variation. In r²SCAN the spin moments within atomic spheres are Ni 0.67, Pd 0.13, Pt 0.12 μB.", "The easiest direction is c. Spins along b cost 0.41 meV per magnetic atom more, and along a, the hardest, 0.85. The barrier between the first two is K = 1.23 MJ/m³, to within about 0.07 from the k-points and how they are summed.", "In meV per magnetic atom, the energy along b less that along c is made of +0.43 from spin–orbit coupling in second variation with smearing, −0.02 from removing the smearing and +0.00 from the dipolar fields between the atoms (without a sample's shape). Half the change in each element's spin–orbit energy is Ni +0.32, Pd −0.10, Pt +0.22, Al +0.00. That splits what two elements cause together equally between them, and would add up to the first part if second order were exact.", "Orbital moments are means over a site's atoms, projected on orthogonalised (Löwdin) atomic orbitals, in second variation, and positive where parallel to the atom's spin.", "The anisotropy field 2|K|/M would be 17.7 T and the hardness 7.14, but no field, magnetic hardness or energy product is given as a value where μ₀M is under 0.2 T.", "The dipolar part is summed over the spin density of the run without spin–orbit coupling. It leaves out each atom's field on itself, taking an atom to be all the points that lie nearest to it.", "In its projected form, r²SCAN sees the spin density only along the direction that is being tested, so a tilt of the spins away from that direction has no exchange field.", "The finest k-mesh has 18,522 points. The directions' energies are summed on it by tetrahedra, which have no smearing but converge more slowly with the k-mesh. The density, the spin and orbital moments and the elements' shares have a Gaussian smearing of 0.1 eV. The PAW data and the cutoff, of 627 eV, are the defaults of the DFT code."]}, "run_times": {"this_property": ["r²SCAN single point (4 atoms, 686 k-points, spin-polarised): 12 s on 4 vCPUs (Intel Xeon).", "NumPy and SciPy, dipolar sum over the spin density: 1 s on 4 vCPUs (Intel Xeon).", "r²SCAN single point with force-theorem magnetic anisotropy, continued from the converged state, 2 runs (4 atoms, 686 k-points, spin-polarised): 81 s (5,488-point k-mesh for the non-self-consistent bands) and 2.9 min (18,522-point k-mesh for the non-self-consistent bands) on 4 vCPUs (Intel Xeon).", "Together these used 18 vCPU-minutes."]}}